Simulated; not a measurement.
{"material": "amorphous SiO₂/largely crystalline HfO₂ with an oxide layer of 50% Hg and 50% Ta", "family": "dipole layers between amorphous silica and largely crystalline hafnia", "design": {"dopant": "Hg", "codopant": "Ta", "share": 50}, "added_cations_1e14_per_cm2": {"Hg": 3.63, "Ta": 3.63}, "method": "Learned potentials made this structure. NEP89 quenched the two films, and PET-MAD relaxed them, and then, with every mass set to 25 u, melted the middle of the stack at 5000 K, held it at 3200 K for 4.5 ps, cooled it to 1400 K in 9 ps and then to 100 K, and relaxed it. r²SCAN at 500 eV (PAW, Γ point, dipole correction) then relaxed it for up to 12 steps, towards 0.12 eV/Å. Atoms tagged 0 stayed where the potentials put them, and those tagged 2 moved as one body. The undoped stacks' and crystalline oxides' values were calculated beforehand in the DFT code, with the same PAW files. A threshold shift is the vacuum step of a blank, which is the same stack with a layer of HfO₂, less this stack's.", "check_against_measurements": "This method missed its check: for six elements, differences between mean shifts were 0.32 V off, where 0.25 was allowed and predicting no change gives 0.44. That supports a large change's direction, and not its size. The other quantities are unchecked. No measured shift was compared for Hg.", "limits": "There is no silicon channel, gate metal or fixed charge, and the layer was put at the interface by hand. The potentials have no explicit long-range electrostatics. PET-MAD's energies favour large dipoles more than r²SCAN's do, so it probably exaggerates differences between layers. The slab's free faces can set its gap. The melt's height is fixed by an assumed volume for each oxide, which the added thickness mostly repeats.", "note": "This is one small glass. Its step scatters from glass to glass by 0.6 to 1.2 V, depending on the layer, so only the mean of many is a prediction. A state's shares are as the DFT code divides it among the atoms, and another division would give other shares.", "zero_of_the_shifts": "The blank only adds HfO₂ to HfO₂, which should shift nothing, yet its vacuum step lies 0.26 ± 0.05 V from that of the stack with no layer, for an unknown cause. So the zero of these shifts is unsure by about that much, and those from the blank were mostly more negative than the measured ones.", "r2SCAN": {"vacuum_step_hafnia_less_silica_eV": 0.376, "slab_gap_eV": 1.125, "highest_filled_state_shares": {"Si": 0.0, "O": 0.96, "Hf": 0.04, "Hg": 0.0, "Ta": 0.0}, "lowest_empty_state_shares": {"Si": 0.04, "O": 0.49, "Hf": 0.01, "Hg": 0.44, "Ta": 0.02}, "threshold_shift_V": -2.208, "largest_force_left_eV_per_angstrom": 0.084, "dopants": {"Hg": {"effective_coordination_number": 2.55, "oxygen_bond_angstrom": 2.082, "share_of_its_oxygens_on_Si": 0.88, "share_of_its_oxygens_on_Hf": 0.25}, "Ta": {"effective_coordination_number": 5.41, "oxygen_bond_angstrom": 1.972, "share_of_its_oxygens_on_Si": 0.17, "share_of_its_oxygens_on_Hf": 0.78}}, "Si_O_Si_bridges": 41, "oxygens_on_one_Si": 14, "O_O_bonds": 0}, "structure_from_the_learned_potentials": {"cell_angstrom": [10.5, 10.5, 30.0], "elements": "Si O O O O Si O Si O O O O O O O O Si O O O O Si Si O Si Si Si Si O O O O O O O O O Si O O O Si Si O O O Si O Si Si Si Si O O Si O O O O O O O Si Si O O Si Si O Si O O Hf O O O Hf O O Hf O Hf Hf Hf O O O Hf Hf Hf O O O O O O O O O O O Hf O Hf Hf O O O Hf Hf O Hf O Hf O O O O O Hf Hf O O O O O Hf O O O O Hf Hf O Hf O O O O O O O Hf Hf O O Hg Ta Ta O O O Ta O O O O Hg O O O O Ta O Hg Hg", "tags": "1111100110011010000000000111011101111111110010011001101101101011000000012121111111212112121212121221222211211111112122222122211122122111222212221111111111111111111111", "positions_angstrom": [[1.822, 8.998, 13.8], [8.031, 3.08, 16.212], [2.492, 9.957, 12.673], [5.034, 6.909, 11.997], [5.693, 0.426, 12.631], [8.188, 0.898, 7.059], [1.486, 5.811, 5.41], [2.676, 0.369, 11.339], [3.793, 6.757, 16.481], [5.612, 6.841, 7.406], [10.018, 4.666, 8.669], [8.039, 1.494, 11.431], [8.818, 9.147, 10.518], [2.063, 1.444, 8.03], [10.201, 0.233, 11.979], [3.98, 1.221, 6.081], [5.26, 0.381, 6.652], [0.76, 6.857, 7.725], [5.217, 0.581, 8.252], [10.128, 4.132, 6.163], [8.543, 2.496, 7.385], [6.962, 6.324, 8.205], [1.515, 7.2, 6.319], [6.756, 0.891, 6.247], [4.861, 9.972, 9.361], [1.94, 3.633, 15.107], [9.674, 1.585, 11.175], [10.088, 9.934, 15.612], [9.312, 0.175, 6.085], [2.615, 1.945, 11.615], [9.772, 5.38, 12.962], [7.593, 6.32, 11.885], [3.102, 7.544, 6.533], [4.093, 10.482, 10.647], [7.403, 1.806, 14.003], [3.585, 10.021, 17.065], [6.272, 9.401, 9.969], [10.393, 3.885, 13.089], [1.656, 10.38, 10.183], [10.236, 1.5, 9.638], [6.362, 5.774, 9.655], [8.599, 2.188, 15.021], [1.259, 4.335, 6.123], [4.125, 8.691, 8.668], [1.718, 5.545, 9.93], [7.865, 5.227, 7.34], [2.407, 1.551, 6.4], [9.363, 0.858, 15.472], [8.702, 6.614, 13.033], [0.943, 5.465, 8.546], [9.067, 4.085, 7.418], [7.754, 9.158, 9.332], [1.896, 7.448, 13.274], [0.387, 9.993, 7.949], [9.235, 9.4, 12.056], [0.767, 10.055, 16.738], [1.448, 0.438, 5.704], [9.643, 3.106, 14.246], [5.707, 4.396, 11.855], [7.754, 7.709, 8.638], [10.222, 3.002, 11.742], [8.077, 10.421, 8.404], [7.244, 0.824, 12.739], [6.162, 5.835, 11.293], [0.643, 8.482, 5.766], [5.111, 9.277, 6.328], [0.287, 9.986, 6.326], [4.492, 8.036, 7.211], [2.027, 2.975, 5.666], [0.948, 0.635, 8.95], [1.867, 4.512, 7.626], [1.457, 4.003, 13.561], [8.584, 9.826, 23.052], [6.101, 2.619, 20.521], [4.704, 9.819, 24.538], [3.269, 2.821, 20.828], [1.672, 1.308, 20.455], [7.88, 9.771, 21.003], [5.833, 0.479, 18.884], [7.584, 7.516, 16.326], [2.367, 5.102, 18.051], [2.35, 8.354, 20.369], [0.75, 1.065, 24.149], [2.285, 1.135, 17.234], [7.469, 1.077, 22.768], [7.999, 9.872, 12.998], [1.53, 8.529, 18.561], [6.001, 1.072, 24.162], [5.958, 4.772, 20.763], [3.341, 6.31, 23.058], [7.52, 4.63, 19.421], [1.895, 9.812, 24.576], [4.441, 4.579, 19.416], [4.704, 6.314, 24.539], [2.861, 6.41, 20.923], [1.896, 6.31, 24.576], [9.3, 8.189, 19.119], [7.149, 6.326, 24.59], [1.899, 2.811, 24.575], [3.939, 8.167, 18.694], [4.754, 4.57, 22.574], [0.752, 8.063, 24.153], [4.75, 1.067, 22.577], [0.751, 4.563, 24.152], [4.282, 4.751, 17.203], [8.886, 6.036, 17.036], [4.707, 2.822, 24.531], [8.709, 0.643, 18.82], [7.543, 1.11, 20.28], [7.763, 7.852, 20.324], [0.818, 1.296, 18.594], [4.646, 2.281, 19.186], [3.428, 4.359, 15.284], [9.556, 4.417, 20.289], [9.997, 1.077, 22.565], [0.854, 3.284, 20.448], [10.001, 8.071, 22.569], [4.754, 8.062, 22.58], [9.954, 9.826, 24.523], [6.0, 4.572, 24.164], [8.587, 6.326, 23.057], [6.348, 5.723, 16.805], [7.472, 8.074, 22.772], [7.15, 2.824, 24.584], [7.146, 9.824, 24.581], [5.906, 3.415, 17.711], [2.345, 4.679, 20.05], [3.161, 0.939, 19.149], [2.223, 1.062, 22.761], [9.955, 6.321, 24.53], [8.667, 2.701, 20.952], [8.585, 2.827, 23.053], [3.34, 9.813, 23.059], [8.762, 6.2, 21.004], [10.234, 9.845, 18.718], [0.764, 9.928, 20.49], [9.998, 4.574, 22.568], [2.227, 8.061, 22.768], [7.471, 4.579, 22.773], [2.223, 4.562, 22.762], [2.715, 8.841, 15.113], [9.957, 2.822, 24.525], [6.002, 8.07, 24.166], [3.339, 2.814, 23.054], [9.568, 4.039, 18.216], [0.827, 4.345, 16.082], [3.895, 6.381, 14.156], [5.327, 9.317, 17.987], [0.344, 5.49, 17.504], [9.624, 7.899, 12.547], [7.957, 6.913, 14.434], [6.759, 8.19, 18.542], [2.59, 8.177, 16.952], [0.337, 9.499, 14.23], [0.528, 5.703, 19.473], [3.305, 9.846, 21.022], [6.14, 6.65, 20.715], [5.428, 8.904, 12.421], [5.984, 8.862, 16.282], [1.015, 7.056, 16.618], [3.493, 2.812, 17.522], [9.015, 8.902, 16.221], [7.619, 4.39, 17.515], [1.965, 2.064, 15.446], [4.167, 3.166, 11.684], [1.648, 6.634, 11.511]]}, "structure_after_r2SCAN": {"cell_angstrom": [10.5, 10.5, 30.0], "elements": "Si O O O O Si O Si O O O O O O O O Si O O O O Si Si O Si Si Si Si O O O O O O O O O Si O O O Si Si O O O Si O Si Si Si Si O O Si O O O O O O O Si Si O O Si Si O Si O O Hf O O O Hf O O Hf O Hf Hf Hf O O O Hf Hf Hf O O O O O O O O O O O Hf O Hf Hf O O O Hf Hf O Hf O Hf O O O O O Hf Hf O O O O O Hf O O O O Hf Hf O Hf O O O O O O O Hf Hf O O Hg Ta Ta O O O Ta O O O O Hg O O O O Ta O Hg Hg", "tags": "1111100110011010000000000111011101111111110010011001101101101011000000012121111111212112121212121221222211211111112122222122211122122111222212221111111111111111111111", "positions_angstrom": [[2.268, 8.866, 13.789], [8.76, 2.968, 16.388], [2.72, 9.813, 12.556], [5.361, 6.988, 12.077], [5.973, 0.516, 12.731], [8.188, 0.898, 7.059], [1.486, 5.811, 5.41], [2.785, 0.365, 11.34], [4.465, 6.779, 16.359], [5.612, 6.841, 7.406], [10.018, 4.666, 8.669], [8.279, 1.594, 11.625], [8.834, 9.195, 10.518], [2.063, 1.444, 8.03], [10.402, 0.204, 11.951], [3.98, 1.221, 6.081], [5.26, 0.381, 6.652], [0.76, 6.857, 7.725], [5.217, 0.581, 8.252], [10.128, 4.132, 6.163], [8.543, 2.496, 7.385], [6.962, 6.324, 8.205], [1.515, 7.2, 6.319], [6.756, 0.891, 6.247], [4.861, 9.972, 9.361], [2.485, 3.706, 15.023], [9.876, 1.609, 11.244], [10.678, 9.933, 15.604], [9.312, 0.175, 6.085], [2.758, 1.914, 11.736], [10.192, 5.401, 12.836], [7.878, 6.202, 11.88], [3.102, 7.544, 6.533], [4.221, 10.572, 10.659], [7.788, 1.73, 14.24], [4.276, 10.081, 16.933], [6.276, 9.377, 9.945], [10.793, 3.9, 13.054], [1.767, 10.432, 10.148], [10.26, 1.496, 9.65], [6.448, 5.784, 9.692], [9.122, 2.159, 15.075], [1.259, 4.335, 6.123], [4.125, 8.691, 8.668], [1.7, 5.561, 9.928], [7.865, 5.227, 7.34], [2.407, 1.551, 6.4], [10.016, 0.857, 15.281], [9.057, 6.579, 12.957], [0.943, 5.465, 8.546], [9.067, 4.085, 7.418], [7.766, 9.158, 9.337], [2.38, 7.312, 13.293], [0.387, 9.993, 7.949], [9.415, 9.39, 12.015], [1.399, 10.144, 16.663], [1.448, 0.438, 5.704], [9.949, 3.21, 14.196], [5.828, 4.442, 11.93], [7.754, 7.709, 8.638], [10.585, 2.975, 11.73], [8.077, 10.421, 8.404], [7.536, 0.848, 12.919], [6.388, 5.837, 11.345], [0.643, 8.482, 5.766], [5.111, 9.277, 6.328], [0.287, 9.986, 6.326], [4.492, 8.036, 7.211], [2.027, 2.975, 5.666], [0.948, 0.635, 8.95], [1.867, 4.512, 7.626], [1.871, 4.009, 13.489], [9.408, 9.94, 22.973], [6.862, 2.727, 20.407], [5.528, 9.934, 24.459], [4.058, 2.918, 20.735], [2.466, 1.409, 20.392], [8.667, 9.88, 20.923], [6.586, 0.56, 18.79], [8.189, 7.552, 16.324], [3.062, 5.109, 17.961], [3.102, 8.46, 20.33], [1.574, 1.179, 24.07], [2.988, 1.21, 17.152], [8.293, 1.192, 22.69], [8.245, 9.853, 13.041], [2.31, 8.662, 18.495], [6.825, 1.186, 24.084], [6.685, 4.871, 20.673], [4.166, 6.424, 22.979], [8.28, 4.724, 19.367], [2.719, 9.926, 24.498], [5.169, 4.686, 19.304], [5.528, 6.428, 24.461], [3.661, 6.511, 20.839], [2.72, 6.424, 24.498], [10.066, 8.272, 19.058], [7.973, 6.44, 24.512], [2.723, 2.925, 24.497], [4.697, 8.222, 18.566], [5.578, 4.684, 22.496], [1.576, 8.177, 24.074], [5.574, 1.182, 22.498], [1.575, 4.677, 24.073], [4.977, 4.775, 17.126], [9.57, 6.098, 16.968], [5.531, 2.936, 24.453], [9.468, 0.752, 18.765], [8.313, 1.224, 20.226], [8.53, 7.961, 20.259], [1.574, 1.386, 18.543], [5.418, 2.345, 19.079], [3.992, 4.401, 15.142], [10.338, 4.527, 20.249], [10.821, 1.191, 22.486], [1.633, 3.383, 20.388], [10.825, 8.185, 22.491], [5.578, 8.176, 22.501], [10.778, 9.94, 24.444], [6.824, 4.686, 24.086], [9.411, 6.44, 22.979], [7.032, 5.768, 16.764], [8.296, 8.188, 22.693], [7.974, 2.938, 24.506], [7.97, 9.938, 24.503], [6.618, 3.497, 17.651], [3.113, 4.779, 19.996], [3.916, 1.021, 19.04], [3.047, 1.177, 22.682], [10.779, 6.435, 24.452], [9.446, 2.808, 20.874], [9.409, 2.941, 22.975], [4.164, 9.928, 22.98], [9.548, 6.318, 20.921], [10.985, 9.946, 18.693], [1.542, 10.036, 20.445], [10.822, 4.688, 22.49], [3.051, 8.175, 22.689], [8.296, 4.693, 22.695], [3.047, 4.676, 22.684], [3.317, 8.864, 14.987], [10.781, 2.936, 24.446], [6.827, 8.184, 24.088], [4.164, 2.928, 22.975], [10.335, 4.153, 18.185], [1.434, 4.482, 15.984], [4.446, 6.337, 14.11], [6.054, 9.404, 17.897], [1.065, 5.596, 17.473], [9.897, 7.893, 12.391], [8.424, 6.912, 14.388], [7.508, 8.284, 18.431], [3.318, 8.254, 16.884], [0.79, 9.313, 14.233], [1.308, 5.827, 19.432], [4.106, 9.931, 20.925], [6.92, 6.737, 20.596], [5.696, 9.006, 12.484], [6.633, 8.928, 16.181], [1.713, 7.169, 16.588], [4.246, 2.852, 17.378], [9.594, 8.963, 16.259], [8.359, 4.464, 17.494], [2.538, 2.15, 15.389], [4.318, 3.145, 11.805], [1.904, 6.585, 11.543]]}, "run_times": ["melt and quench of 2 cells with the learned potential PET-MAD, 64 runs (166 atoms): 2,967 to 5,848 s each on 4 vCPUs (AMD EPYC, Intel Xeon).", "r²SCAN relaxation, 120 runs (166 atoms): 178 to 1,209 s each on 16 vCPUs (AMD EPYC, Intel Xeon).", "HSE06 single point, 3 runs (166 atoms): 631 to 930 s each on 16 vCPUs (AMD EPYC, Intel Xeon)."]}